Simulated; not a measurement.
{"formula": "MnRh2Ir8", "space_group": "C2/m", "property": "electric field gradients and quadrupole couplings", "method": {"name": "r²SCAN", "program": "dft", "known_error": "These runs use the DFT code's usual PAW data, as the ground state did."}, "notes": ["The gradients are for atoms at rest. Vzz is the tensor's principal value of largest size. A coupling is the size of eQVzz/h, for the isotope's tabulated quadrupole moment Q (Stone, IAEA, INDC(NDS)-0833, 2021). A site's number counts its element's sites in the structure's order.", "Spin–orbit coupling is left out, which can move the gradients at and beside Ir. In our tests it moved some heavy elements' by next to nothing, and Bi's in Bi₂Se₃ by over half.", "The gradients are those of the magnetic state, whose order, uneven filling of the orbitals or slight distortion can give a site a gradient or an asymmetry that the structure's symmetry forbids. Where it makes a site's atoms differ, the largest is given. An NQR line leaves out the hyperfine field of that order, which would split it.", "The remaining notes are on the crystal's structure and ground state.", "r²SCAN can give a metal moments that are too large, or that the real one lacks, and can choose the wrong order."], "caution": "Some of these results are doubtful; see the notes after them.", "structure": {"cell": {"a": 13.796, "b": 3.824, "c": 6.058, "beta": 105.28}, "sites": [["Mn", "2a", 0, 0, 0], ["Rh", "4i", 0.2725, 0, 0.3616], ["Ir", "4i", 0.0905, 0, 0.4553], ["Ir", "4i", 0.1815, 0, 0.9078], ["Ir", "4i", 0.3646, 0, 0.8191], ["Ir", "4i", 0.4553, 0, 0.2716]], "relaxed_in": "r²SCAN", "starting_structure": "a calculated one from the Alexandria database"}, "values": {"sites": {"Mn": {"Vzz_1e21_V_per_m2": 0.24, "asymmetry": 0.85, "isotope": "55Mn", "quadrupole_coupling_size_MHz": 1.95, "highest_NQR_line_MHz": 0.528}, "Rh": {"Vzz_1e21_V_per_m2": -0.39, "asymmetry": 0.55}, "Ir1": {"Vzz_1e21_V_per_m2": 1.26, "asymmetry": 0.2, "Vzz_axis": "at 16° to its shortest bond (to Ir)", "isotope": "191Ir", "quadrupole_coupling_size_MHz": 24.8, "highest_NQR_line_MHz": 12.5}, "Ir2": {"Vzz_1e21_V_per_m2": 3.46, "asymmetry": 0.47, "Vzz_axis": "along its bonds to Ir and Rh", "isotope": "191Ir", "quadrupole_coupling_size_MHz": 68.2, "highest_NQR_line_MHz": 35.3}, "Ir3": {"Vzz_1e21_V_per_m2": 3.71, "asymmetry": 0.87, "Vzz_axis": "at 36° to its shortest bond (to Ir)", "isotope": "191Ir", "quadrupole_coupling_size_MHz": 73.1, "highest_NQR_line_MHz": 40.9}, "Ir4": {"Vzz_1e21_V_per_m2": -3.7, "asymmetry": 0.35, "Vzz_axis": "at 50° to its shortest bond (to Ir)", "isotope": "191Ir", "quadrupole_coupling_size_MHz": 73.1, "highest_NQR_line_MHz": 37.3}}}, "ground_state": {"method": "r²SCAN", "program": "dft", "energy_above_hull_meV_per_atom": 19, "magnetic_order": "ferromagnetic", "kind_of_order_is_decided_in_this_method": false}, "notes_on_the_results": {"notes": ["At Ir1, a coarser mesh of k-points changes the gradient by 7%.", "By Löwdin's projections in the DFT code, Ir2's d orbitals hold 7.88 electrons, and dxy + dx²−y² − (dxz + dyz)/2 − dz² is +0.05, with z along the axis of Vzz; Ir3's d orbitals hold 7.88 electrons, and dxy + dx²−y² − (dxz + dyz)/2 − dz² is −0.01, with z along the axis of Vzz; Ir4's d orbitals hold 7.89 electrons, and dxy + dx²−y² − (dxz + dyz)/2 − dz² is +0.04, with z along the axis of Vzz. These counts move charge from anions to cations, so they compare only between sites with like neighbours, and to about 0.03 electron. A positive imbalance makes Vzz more positive, but uneven p orbitals, which aren't counted, often outweigh it.", "The gradient at Ir1, Ir2, Ir3 and Ir4 is less sure than the known error says.", "At Mn and Rh, a coarser mesh of k-points may change the gradient by up to a quarter, or by 0.04 × 10²¹ V/m² where it is small.", "Where the asymmetry is near 1, Vzz's sign and axis say little.", "The remaining notes are on the crystal's structure and ground state.", "The magnetic order is undecided, since the lowest states are too close to rank with confidence."]}, "run_times": {"this_property": ["r²SCAN single point with electric field gradients (11 atoms, 1,344 k-points, spin-polarised): 50 s on 16 vCPUs (AMD EPYC).", "r²SCAN single point with electric field gradients on a coarser k-mesh as a check (11 atoms, 600 k-points, spin-polarised): 78 s on 16 vCPUs (Intel Xeon).", "r²SCAN single point (11 atoms, 588 k-points, spin-polarised): 76 s on 16 vCPUs (AMD EPYC).", "Together these used 54 vCPU-minutes."]}}